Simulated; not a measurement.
{"formula": "Sr3IrSn3", "space_group": "C2/m", "property": "plasma frequency and Fermi velocity", "method": {"name": "r²SCAN", "program": "The DFT code and BoltzTraP2 26.3.1", "known_error": "In our tests on 28 metals, its plasma frequencies missed the measured ones by 13% in the median and were mostly too high, most of all in the magnets Fe and FeSn, at 1.7 and 2.6 times the measured."}, "notes": ["BoltzTraP2 interpolated the bands from 431 irreducible k-points. The sums over the Fermi surface are at 300 K, without spin–orbit coupling. The plasma frequency is Drude's, unscreened. All electrons are taken to have one mean free path λ, which isn't calculated. Correlations that make electrons heavier are left out."], "structure": {"cell": {"a": 11.922, "b": 4.778, "c": 15.804, "beta": 109.71}, "sites": [["Sr", "4i", 0.019, 0, 0.387], ["Sr", "4i", 0.0999, 0, 0.9188], ["Sr", "4i", 0.2436, 0, 0.2375], ["Ir", "4i", 0.2587, 0, 0.6088], ["Sn", "4i", 0.3276, 0, 0.4595], ["Sn", "4i", 0.389, 0, 0.9221], ["Sn", "4i", 0.4565, 0, 0.7566]], "relaxed_in": "r²SCAN", "starting_structure": "a calculated one from the Alexandria database"}, "values": {"plasma_frequency_eV": 2.5, "rms_fermi_velocity_1e5_m_per_s": 3.63, "resistivity_times_mean_free_path_1e-16_ohm_m2": 33.1, "lowest_plasma_frequency_eV": 1.24, "highest_plasma_frequency_eV": 3.78, "resistivity_times_mean_free_path_along_best_axis_1e-16_ohm_m2": 15.0, "resistivity_times_mean_free_path_along_worst_axis_1e-16_ohm_m2": 102}, "ground_state": {"method": "r²SCAN", "program": "dft", "energy_above_hull_meV_per_atom": 23, "magnetic_order": "none"}, "notes_on_the_results": {"notes": ["The plasma frequency is 3.78 eV along b, 1.70 at 9° from the normal to the ab plane and 1.24 at 9° from a, with a root mean square of 2.50. On their own k-mesh, these sums have 0.55 states per eV and atom at the Fermi level.", "The resistivity times λ is 15.0 × 10⁻¹⁶ Ω m² along b, 71.9 at 15° from the normal to the ab plane and 102 at 15° from a, with a harmonic mean of 33.1."]}, "run_times": {"this_property": ["r²SCAN single point with band energies, 5 runs (14 atoms, 120 k-points): from 17 s (bands at 61 k-points) to 55 s (bands at 320 k-points) on 16 vCPUs (AMD EPYC), summing to 3.0 min.", "BoltzTraP2, band interpolation and Boltzmann transport, 3 runs (14 atoms, 7 bands): from 3 s (61 irreducible k-points) to 4 s (431 irreducible k-points) on 4 vCPUs (AMD EPYC), summing to 11 s.", "Together these used 49 vCPU-minutes."]}}